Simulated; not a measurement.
{"formula": "TaV2Au2", "space_group": "I4/mmm", "property": "altermagnetism and spin splitting", "method": {"name": "r²SCAN", "program": "dft", "known_error": "Its classing of a given order agreed with a second analysis for all 137 antiferromagnets in our tests, so it is as sure as the calculated order and structure."}, "notes": ["The values leave out spin–orbit coupling.", "The remaining notes are on the crystal's structure and ground state.", "r²SCAN can give a metal moments that are too large, or that the real one lacks, and can choose the wrong order.", "r²SCAN's large moments on V made several metals' volumes over 5% too large in our tests."], "values": {"is_altermagnet": false, "largest_spin_moment_within_a_sphere_μB": 1.82}, "structure": {"cell": {"a": 3.274, "c": 15.145}, "sites": [["Ta", "2a", 0, 0, 0], ["V", "4e", 0, 0, 0.4028], ["Au", "4e", 0, 0, 0.1952]], "relaxed_in": "r²SCAN", "starting_structure": "a calculated one from the Open Quantum Materials Database"}, "ground_state": {"method": "r²SCAN", "program": "dft", "energy_above_hull_meV_per_atom": 24, "magnetic_order": "antiferromagnetic"}, "notes_on_the_results": {"notes": ["In the calculated order, spins are opposed in all of the V–V pairs at 2.95 Å and in all at 3.27 Å. The real crystal's pattern can be another.", "It isn't an altermagnet, since a translation takes one spin's atoms to the other's, which makes the two spins' bands the same at every k-point. None of the orders that were searched is one."]}}